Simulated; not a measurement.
{"formula": "BaAu4Zn2", "space_group": "I4/mmm", "property": "relaxed structure and formation energy", "method": {"name": "r²SCAN", "program": "dft", "known_error": "On alloys and other crystals with few anions or none in our tests, it missed measured formation enthalpies by 0.05 eV per atom and volumes by 1.5% on average. Its competing phases and elements may have used any of our builds. Put on one zero, their energies agreed within 0.13 meV per atom in nine of ten, but about one magnetic run in fifty ended in another state."}, "notes": ["A learned potential took the relaxation's first steps, and DFT finished it. No distortion of lower symmetry was looked for, except any that an order of spins or orbitals brings, so the crystal may be unstable against one.", "The values with spin–orbit coupling rest on a further run, with no atom moved. All the others leave it out.", "The hull is built from a list of measured and predicted phases of these elements, in the same method. Most of those were relaxed by a learned potential and then loosely by DFT, which in a few left the potential's cell as it was.", "In our tests the cohesive energies of 22 transition metals missed by 0.4 eV per atom on average, and a compound carries its elements' errors in proportion.", "The states at the Fermi level are averaged over about 0.1 eV.", "The formation energy is relative to bcc Ba, fcc Au and hcp Zn.", "Our list of phases has no other structure of this formula, so none was compared."], "structure": {"cell": {"a": 7.182, "c": 5.452}, "sites": [["Ba", "2a", 0, 0, 0], ["Au", "8h", 0.3038, 0.3038, 0], ["Zn", "4d", 0, 0.5, 0.25]], "relaxed_in": "r²SCAN", "before_relaxation": {"source": "a guess, made by putting other elements into a known structure and scaling its cell", "space_group": "I4/mmm", "cell": {"a": 7.258, "c": 5.509}, "sites": [["Ba", "2a", 0, 0, 0], ["Au", "8h", 0.3023, 0.3023, 0], ["Zn", "4d", 0, 0.5, 0.25]]}}, "values": {"formation_energy_eV_per_atom": -0.42, "energy_above_hull_meV_per_atom": 106, "cohesive_energy_eV_per_atom": 3.09, "band_gap_eV": 0.0, "states_at_fermi_level_per_eV_per_atom": 0.24, "unenhanced_sommerfeld_coefficient_mJ_per_K2_per_mol_of_atoms": 0.57, "density_g_per_cm3": 12.47, "volume_Å3_per_atom": 20.09, "magnetic_order": "none", "formation_energy_with_spin_orbit_eV_per_atom": -0.415, "band_gap_with_spin_orbit_eV": 0.0, "states_at_fermi_level_with_spin_orbit_per_eV_per_atom": 0.23, "dimensions_of_bonding": 3, "is_polar": false, "nearest_neighbours_Å": {"Zn–Zn": 2.73, "Au–Au": 2.82, "Ba–Au": 3.09}, "neighbours": {"Ba": "12 Au (4 at 3.09 and 8 at 3.38 Å)", "Au": "4 Au (2 at 2.82 and 2 at 2.94 Å), 4 Zn at 2.93 Å and 3 Ba (1 at 3.09 and 2 at 3.38 Å)", "Zn": "2 Zn at 2.73 Å and 8 Au at 2.93 Å"}, "shortest_distances_of_other_pairs_Å": {"Ba–Zn": 3.84}, "lowest_mixture_of_other_formulas": [{"formula": "BaAu5Zn2", "space_group": "Pnma", "share_of_atoms": 0.571, "formation_energy_eV_per_atom": -0.489, "structure_is_by_analogy": true}, {"formula": "BaAu3Zn2", "space_group": "Cmcm", "share_of_atoms": 0.429, "formation_energy_eV_per_atom": -0.575, "structure_is_from": "OQMD"}], "energy_above_that_mixture_meV_per_atom": 106}, "notes_on_the_results": {"notes": ["No lower state came from starting with parallel spins.", "Its electrons could fill whole bands, but these overlap the next by at least 1.45 eV."]}, "run_times": {"relaxation_and_ground_state": ["The learned potential PET-MAD, first guess at the structure, which DFT may not use (7 atoms): 13 s on 4 vCPUs (AMD EPYC).", "r²SCAN single point, 5 runs (7 atoms): from 7 s (256 k-points, light settings) to 13 s (256 k-points, spin-polarised, light settings) on 4 vCPUs (AMD EPYC), summing to 52 s.", "r²SCAN relaxation (7 atoms, 256 k-points, 6 steps): 15 s on 4 vCPUs (AMD EPYC).", "r²SCAN relaxation (7 atoms, 9×9×9 k-mesh, 4 steps): 9 s on 16 vCPUs (AMD EPYC).", "r²SCAN single point with band energies (7 atoms, 7×7×7 k-mesh, bands at 150 k-points): 26 s on 4 vCPUs (AMD EPYC).", "r²SCAN single point with density of states (7 atoms, 6×6×6 k-mesh, 12×12×12 k-mesh for the density of states): 23 s on 4 vCPUs (AMD EPYC).", "r²SCAN+SOC single point with density of states (7 atoms, 6×6×6 k-mesh, 12×12×12 k-mesh for the density of states): 19 s on 16 vCPUs (AMD EPYC).", "Together these used 16 vCPU-minutes."]}}